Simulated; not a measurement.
{"formula": "VCuZn6", "space_group": "Amm2", "property": "electric field gradients and quadrupole couplings", "method": {"name": "r²SCAN", "program": "dft", "known_error": "In our tests on 74 crystals, none a known magnet or with a U, 83 quadrupole couplings lay typically 10% from the measured ones, but small ones can be far off, and in four salts with nearly degenerate d orbitals Fe's Mössbauer splittings were mostly 1.6 to 3 times too large."}, "notes": ["The gradients are for atoms at rest. Vzz is the tensor's principal value of largest size. A coupling is the size of eQVzz/h, for the isotope's tabulated quadrupole moment Q (Stone, IAEA, INDC(NDS)-0833, 2021). A site's number counts its element's sites in the structure's order.", "At V, Zn1, Zn2, Zn3 and Zn4, a coarser mesh of k-points may change the gradient by up to a quarter, or by 0.04 × 10²¹ V/m² where it is small.", "The gradients are those of the magnetic state, whose order, uneven filling of the orbitals or slight distortion can give a site a gradient or an asymmetry that the structure's symmetry forbids. Where it makes a site's atoms differ, the largest is given. An NQR line leaves out the hyperfine field of that order, which would split it.", "The remaining notes are on the crystal's structure and ground state.", "r²SCAN can give a metal moments that are too large, or that the real one lacks, and can choose the wrong order."], "caution": "Some of these results are doubtful; see the notes after them.", "values": {"sites": {"V": {"Vzz_1e21_V_per_m2": -1.84, "asymmetry": 0.65, "isotope": "51V", "quadrupole_coupling_size_MHz": 2.32, "highest_NQR_line_MHz": 0.474}, "Cu": {"Vzz_1e21_V_per_m2": 1.35, "asymmetry": 0.56, "Vzz_axis": "along b", "isotope": "63Cu", "quadrupole_coupling_size_MHz": 7.21, "highest_NQR_line_MHz": 3.79}, "Zn1": {"Vzz_1e21_V_per_m2": -3.52, "asymmetry": 0.92, "isotope": "67Zn", "quadrupole_coupling_size_MHz": 10.4, "highest_NQR_line_MHz": 2.78}, "Zn2": {"Vzz_1e21_V_per_m2": 3.93, "asymmetry": 0.95, "isotope": "67Zn", "quadrupole_coupling_size_MHz": 11.6, "highest_NQR_line_MHz": 3.09}, "Zn3": {"Vzz_1e21_V_per_m2": -4.67, "asymmetry": 0.41, "isotope": "67Zn", "quadrupole_coupling_size_MHz": 13.8, "highest_NQR_line_MHz": 4.01}, "Zn4": {"Vzz_1e21_V_per_m2": -2.29, "asymmetry": 0.96, "isotope": "67Zn", "quadrupole_coupling_size_MHz": 6.76, "highest_NQR_line_MHz": 1.8}}}, "structure": {"cell": {"a": 4.178, "b": 5.868, "c": 9}, "sites": [["V", "2a", 0, 0, 0], ["Cu", "2b", 0.5, 0, 0.2713], ["Zn", "2a", 0, 0, 0.4617], ["Zn", "2b", 0.5, 0, 0.812], ["Zn", "4d", 0, 0.231, 0.7335], ["Zn", "4e", 0.5, 0.228, 0.5431]], "relaxed_in": "r²SCAN", "starting_structure": "a calculated one from the Alexandria database"}, "ground_state": {"method": "r²SCAN", "program": "dft", "energy_above_hull_meV_per_atom": 68, "magnetic_order": "antiferromagnetic"}, "notes_on_the_results": {"notes": ["By Löwdin's projections, Cu's d orbitals hold 9.82 electrons, and dxy + dx²−y² − (dxz + dyz)/2 − dz² is −0.01, with z along the axis of Vzz. These counts move charge from anions to cations, so they compare only between sites with like neighbours, and to about 0.03 electron. A positive imbalance makes Vzz more positive, but uneven p orbitals, which aren't counted, often outweigh it.", "Where the asymmetry is near 1, Vzz's sign and axis say little."]}, "run_times": {"this_property": ["r²SCAN single point with electric field gradients, 2 runs (16 atoms, spin-polarised): 79 s (384 k-points) and 1.9 min (864 k-points) on 16 vCPUs (Intel Xeon).", "r²SCAN single point (16 atoms, 384 k-points, spin-polarised): 62 s on 16 vCPUs (AMD EPYC).", "Together these used 69 vCPU-minutes."]}}